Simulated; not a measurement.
{"formula": "PtSiSb", "space_group": "Pbca", "property": "relaxed structure and formation energy", "method": {"name": "r²SCAN", "program": "our DFT code", "known_error": "On compounds other than oxides and halides in our tests, it missed measured formation enthalpies by 0.06 eV per atom and volumes by 1.6% on average. Its competing phases and elements may have used one too. Put on one zero, their energies agreed within 0.13 meV per atom in nine of ten, but about one magnetic run in fifty ended in another state."}, "notes": ["A learned potential took the relaxation's first steps, and DFT finished it. No distortion of lower symmetry was looked for, except any that an order of spins or orbitals brings, so the crystal may be unstable against one.", "The values with spin–orbit coupling rest on a further run, with no atom moved. All the others leave it out. In our tests on six compounds, our DFT code and VASP differed by 0.01 eV per atom on average in the coupling's effect on the formation energy.", "The hull is built from a list of measured and predicted phases of these elements, in the same method. Most of those were relaxed by a learned potential and then loosely by DFT, which in a few left the potential's cell as it was.", "In our tests the cohesive energies of 22 transition metals missed by 0.4 eV per atom on average, and a compound carries its elements' errors in proportion.", "The formation energy is relative to fcc Pt, diamond Si and rhombohedral Sb.", "Our list of phases has no other structure of this formula, so none was compared.", "Its band edges weren't searched for again with spin–orbit coupling, so its gap with that may be too wide. Its two gaps alone don't show whether spin–orbit coupling has inverted the bands."], "caution": "Some of these results are doubtful; see the notes after them.", "values": {"formation_energy_eV_per_atom": -0.518, "energy_above_hull_meV_per_atom": 0, "cohesive_energy_eV_per_atom": 4.82, "band_gap_eV": 0.21, "gap_is_direct": false, "least_direct_gap_eV": 0.39, "density_g_per_cm3": 9.79, "volume_Å3_per_atom": 19.51, "magnetic_order": "none", "formation_energy_with_spin_orbit_eV_per_atom": -0.507, "band_gap_with_spin_orbit_eV": 0.23, "least_direct_gap_with_spin_orbit_eV": 0.4, "dimensions_of_bonding": 3, "is_polar": false, "nearest_neighbours_Å": {"Pt–Si": 2.41, "Si–Sb": 2.61}, "neighbours": {"Pt": "3 Si (1 at 2.41, 1 at 2.42 and 1 at 2.44 Å), 3 Sb (1 at 2.71, 1 at 2.72 and 1 at 2.73 Å) and 1 Pt at 2.89 Å", "Si": "3 Pt (1 at 2.41, 1 at 2.42 and 1 at 2.44 Å) and 3 Sb (1 at 2.61, 1 at 3.31 and 1 at 3.34 Å)", "Sb": "3 Si (1 at 2.61, 1 at 3.31 and 1 at 3.34 Å) and 3 Pt (1 at 2.71, 1 at 2.72 and 1 at 2.73 Å)"}, "shortest_distances_of_other_pairs_Å": {"Si–Si": 3.46, "Sb–Sb": 3.61}, "lowest_mixture_of_other_formulas": [{"formula": "PtSb2", "space_group": "Pa-3", "share_of_atoms": 0.5, "formation_energy_eV_per_atom": -0.53, "structure_is_from": "the Materials Project"}, {"formula": "PtSi", "space_group": "Pnma", "share_of_atoms": 0.333, "formation_energy_eV_per_atom": -0.69, "structure_is_from": "the Materials Project"}, {"formula": "Si", "share_of_atoms": 0.167}], "energy_above_that_mixture_meV_per_atom": -23}, "measured": ["Measured at an unlisted temperature: a = 6.313 Å, b = 6.335 Å and c = 11.394 Å (Wang et al., Journal of Solid State Chemistry 175, 231, 2003; COD 1536208). The relaxed volume is 2.8% larger. In the measured cell, the relaxed fractional coordinates put every atom within 0.03 Å of its measured place.", "Measured: volume 18.99 Å³/atom (diffraction)."], "structure": {"cell": {"a": 6.358, "b": 6.375, "c": 11.552}, "sites": [["Pt", "8c", 0.0114, 0.1188, 0.1064], ["Si", "8c", 0.1449, 0.7344, 0.5739], ["Sb", "8c", 0.1161, 0.0066, 0.3271]], "relaxed_in": "r²SCAN", "before_relaxation": {"source": "a measured one from the Crystallography Open Database", "space_group": "Pbca", "cell": {"a": 6.313, "b": 6.335, "c": 11.394}, "sites": [["Pt", "8c", 0.0095, 0.1158, 0.1074], ["Si", "8c", 0.1454, 0.7384, 0.5752], ["Sb", "8c", 0.1171, 0.0022, 0.3275]]}}, "notes_on_the_results": {"notes": ["With a gap as narrow as this crystal's, r²SCAN can put the wrong valley lowest, as it does in Ge.", "The relaxed crystal is itself among the listed phases, one from the Materials Project, and the Materials Project or the COD lists a sample in its space group.", "No moments survive from a start with parallel spins.", "The band gap is indirect, from a point near k = (0, 0.21, 0.21) to a point near k = (0, 0, 0.33). At their nearest, the two edges' k-points lie 0.21 Å⁻¹ apart. The least direct gap lies at a point near k = (0, 0.17, 0.19). Here k is in the reciprocal axes of the conventional cell.", "Without spin–orbit coupling, a narrow gap in r²SCAN of a compound of Sb, Te, Hg or Tl can be too wide as well as too narrow."]}, "run_times": {"relaxation_and_ground_state": ["Our DFT code, r²SCAN single point, 2 runs (24 atoms): 18 s (36 k-points) and 28 s (18 k-points, spin-polarised) on 4 vCPUs (AMD EPYC).", "Our DFT code, r²SCAN single point, 2 runs (24 atoms): 13 s (90 k-points) and 14 s (128 k-points) on 16 vCPUs (AMD EPYC).", "Our DFT code, r²SCAN relaxation (24 atoms, 48 k-points, 7 steps): 21 s on 16 vCPUs (AMD EPYC).", "Our DFT code, r²SCAN single point with band energies, 4 runs (24 atoms, 75 k-points): from 11 s (bands at 10 k-points) to 21 s (bands at 86 k-points) on 16 vCPUs, summing to 66 s.", "Our DFT code, r²SCAN+SOC single point with band energies, 2 runs (24 atoms, 36 k-points, bands at 16 k-points): 33 to 37 s each on 16 vCPUs (AMD EPYC).", "Together these used 52 vCPU-minutes."]}}